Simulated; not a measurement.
{"formula": "Ta2NbMoTe8", "space_group": "Imm2", "property": "magnetic ground state among collinear orders", "method": {"name": "r²SCAN+rVV10", "program": "dft", "known_error": "On metals with no moment on V to Ni or in an f shell in our tests, it told rightly whether a magnet has a net moment or is an antiferromagnet in 4 of 7, gave moments to 7 of 18 that have no magnetic order, and made weak magnets' moments several times too large. Its competing phases and elements may have used any of our builds. Put on one zero, their energies agreed within 0.13 meV per atom in nine of ten, but about one magnetic run in fifty ended in another state."}, "notes": ["The moments are spins alone, and a site's is that within a sphere whose radius is about 0.4 of its atom's shortest bond.", "The values with spin–orbit coupling rest on a further run, with no atom moved and the spins started along c. All the others leave it out.", "The magnetic orders were compared without spin–orbit coupling, which is strong on Ta, and can change which is lowest."], "caution": "Some of these results are doubtful; see the notes after them.", "values": {"magnetic_order": "antiferromagnetic", "kind_of_order_is_decided_in_this_method": false, "net_moment_μB_per_formula_unit": 0.0, "site_moments_μB": {"Ta": [0.42, -0.42, 0.14, -0.14], "Nb": [0.27, -0.27], "Mo": [0.38, -0.38]}, "with_spin_orbit": {"sizes_of_spin_moments_μB": {"Ta": {"from": 0.11, "to": 0.37}, "Nb": 0.26, "Mo": 0.37}}, "without_it_on_the_same_k_points": {"sizes_of_spin_moments_μB": {"Ta": {"from": 0.13, "to": 0.42}, "Nb": 0.28, "Mo": 0.38}}, "list_of_orders": [{"order": "the ground state's order (spins opposed in all of the Mo–Nb pairs at 3.56 Å, none of the Mo–Mo pairs at 3.67 Å, all of the Nb–Ta pairs at 6.88 Å and all of the Mo–Ta pairs at 6.89 Å)", "energy_meV_per_magnetic_atom": -4.3}, {"order": "spins opposed in all of the Mo–Nb pairs at 3.56 Å, none of the Mo–Mo pairs at 3.67 Å, none of the Nb–Ta pairs at 6.88 Å and none of the Mo–Ta pairs at 6.89 Å", "energy_meV_per_magnetic_atom": -4.1}, {"order": "Mo opposed to Ta (spins opposed in none of the Mo–Mo pairs at 3.67 Å and all of the Mo–Ta pairs at 6.89 Å) (0.1 μB on Nb and 0.3 μB on Mo)", "energy_meV_per_magnetic_atom": -0.5}, {"order": "parallel spins (0.1 μB on Nb and 0.3 μB on Mo)", "energy_meV_per_magnetic_atom": 0}]}, "structure": {"cell": {"a": 3.666, "b": 27.945, "c": 6.333}, "sites": [["Ta", "4d", 0, 0.2499, 0], ["Nb", "2a", 0, 0, 0.0126], ["Mo", "2b", 0, 0.5, 0.987], ["Te", "4d", 0, 0.062, 0.6631], ["Te", "4d", 0, 0.1849, 0.3338], ["Te", "4d", 0, 0.3154, 0.3327], ["Te", "4d", 0, 0.4339, 0.6703]], "relaxed_in": "r²SCAN+rVV10", "starting_structure": "a calculated one, made by putting other elements into a structure from the Materials Project or the Crystallography Open Database and relaxing it with the learned potential PET-OMat"}, "ground_state": {"method": "r²SCAN+rVV10", "program": "dft", "energy_above_hull_meV_per_atom": 24}, "notes_on_the_results": {"notes": ["By their coarse meshes of k-points, the list's energies can be several meV off.", "The magnetic order is undecided, since the lowest states are too close to rank with confidence. One of them has a net moment of 0.9 μB per formula unit, and the values are for another. Spins are opposed in all of the Mo–Nb pairs at 3.52 Å and in none of the Mo–Mo pairs at 3.67 Å. The spins form alternating (011) layers, 1.6 to 2.9 Å apart. DFT often gives a metal weak moments that the real one lacks, so this one's may not be real.", "This is the lowest state found from 12 collinear starts. The list's distances and energies, per magnetic atom, are from rougher runs with fewer k-points, on the structure relaxed from parallel spins. With the two compared states relaxed and with the full k-points, this state lies 7.3 meV per magnetic atom below parallel spins. The list leaves out further states, from +5.1 up. The atoms that count as magnetic here are half of the Ta, all of the Nb and all of the Mo.", "In its magnetic order, a distortion shifts atoms by up to 0.01 Å, which is averaged out in the structure that is given.", "Spin–orbit coupling takes the ground state's density of states at the Fermi level from 0.21 to 0.40 per eV per atom."]}}